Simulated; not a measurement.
{"formula": "CsTlWS4", "space_group": "P2_1/m", "property": "orbital make-up of the electronic states", "method": {"name": "r²SCAN+rVV10, with Löwdin's projections of the states", "program": "our DFT code", "known_error": "In our tests on 61 crystals, our DFT code and VASP agreed within 0.05 eV on a centre and 1 point on a share nine times in ten, but another choice of orbitals often changes a share by 10 to 60% of itself, and typically moves a centre by 0.1 eV, or by 0.3 for an early metal's d and 0.7 for a metal's p."}, "notes": ["Our DFT code projects the states on free atoms' orbitals, made orthogonal by Löwdin's method, and our own script averages over energy, so counts and shares are approximate.", "A shell's centre is the mean energy of the middle 80% of its filled states, over all its element's atoms, and its marks are the means around their 10% and 90% points. Its count includes its share of the bonds, so a formally empty shell has one too.", "Energies are from the valence-band top, and states are counted down to −17 eV. A shell may have gaps between its marks, so its centre is a mean and needn't be a level. Weight in a distant band can pull a mark far out, and the centre too.", "The shares of the highest filled and the lowest empty state are means over any states that are degenerate with them. Those within 0.3 eV can differ, since a flatter band nearby can outweigh that state.", "The rest of the states lies in shells that aren't named, such as most elements' outer s, or in no orbital, as between the atoms. Most metals' empty p shells aren't projected on, so their neighbours' counts and shares take in part of that weight.", "The empty d shell of Cs isn't projected on, so the other atoms' shares take in part of that weight.", "These states are calculated without spin–orbit coupling, which would split Cs 5p, Tl 6p and W 5d.", "The remaining notes are on the crystal's structure and ground state.", "The gap in r²SCAN+rVV10 is typically 20 to 30% too narrow, by our tests."], "caution": "The crystal's structure or ground state is in some doubt; see the notes after the results.", "values": {"filled_shells": {"Cs 5p": {"electrons_per_atom": 6.0, "centre_eV": -7.26, "lower_mark_eV": -7.4, "upper_mark_eV": -6.9}, "Tl 6s": {"electrons_per_atom": 1.9, "centre_eV": -3.67, "lower_mark_eV": -5.1, "upper_mark_eV": -0.7}, "Tl 6p": {"electrons_per_atom": 0.9, "centre_eV": null, "lower_mark_eV": null, "upper_mark_eV": -0.9}, "W 5d": {"electrons_per_atom": 4.6, "centre_eV": null, "lower_mark_eV": null, "upper_mark_eV": -2.0}, "S 3p": {"electrons_per_atom": 4.6, "centre_eV": -1.85, "lower_mark_eV": -3.5, "upper_mark_eV": -0.4}}, "shares_within_0.3_eV_of_the_valence_band_top_percent": {"S 3p": 94, "Tl 6s": 3, "W 5d": 1, "Tl 6p": 1, "the rest": 2}, "shares_within_0.3_eV_of_the_conduction_band_bottom_percent": {"W 5d": 53, "S 3p": 29, "Tl 6p": 11, "the rest": 7}, "shares_of_the_highest_filled_state_percent": {"S 3p": 99, "the rest": 1}, "shares_of_the_lowest_empty_state_percent": {"W 5d": 58, "S 3p": 25, "Tl 6p": 11, "the rest": 6}}, "structure": {"cell": {"a": 6.467, "b": 6.989, "c": 10.123, "beta": 112.26}, "sites": [["Cs", "2e", 0.0974, 0.25, 0.385], ["Tl", "2e", 0.2934, 0.25, 1.005], ["W", "2e", 0.6671, 0.25, 0.7729], ["S", "2e", 0.818, 0.25, 0.0095], ["S", "2e", 0.9413, 0.25, 0.6955], ["S", "4f", 0.5375, 0.4946, 0.3027]], "relaxed_in": "r²SCAN+rVV10", "starting_structure": "a calculated one from the Alexandria database"}, "ground_state": {"method": "r²SCAN+rVV10", "program": "our DFT code", "energy_above_hull_meV_per_atom": 0, "magnetic_order": "none"}, "notes_on_the_results": {"notes": ["Part of Tl 6p lies far down, among the s bands, which pull its lower mark down to −12.0 eV, and can pull its centre too, which comes out at −4.10 eV, so neither is given as a value.", "Part of W 5d lies far down, among the s bands, which pull its lower mark down to −8.6 eV, and can pull its centre too, which comes out at −3.11 eV, so neither is given as a value.", "The highest energy at which Cs 5p holds most of the states is −7.10 eV, and the next band begins 1.90 eV above that.", "The remaining notes are on the crystal's structure and ground state.", "The crystal's relaxation moved far from the starting structure."]}, "run_times": {"this_property": ["Our DFT code, r²SCAN+rVV10 single point with density of states (14 atoms, 48 k-points, 432-point k-mesh for the density of states): 56 s on 16 vCPUs (Intel Xeon)."]}}